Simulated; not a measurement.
{"formula": "Bi6MoO12", "space_group": "R-3", "property": "quasiparticle band gap", "method": {"name": "G₀W₀ from r²SCAN, without phonons or spin–orbit coupling, but for the values that name the coupling", "program": "dft", "known_error": "In our tests on 47 oxides of early transition metals, G₀W₀ from r²SCAN was nearly always too wide: by 0.3 eV on average against ten band gaps, and by 1.2 against 37 edges of absorption. With Ti, V or Cr that is probably partly because our basis is incomplete."}, "notes": ["For the gap with spin–orbit coupling, each band edge is moved as the coupling moves it in r²SCAN.", "The DFT code gives the quasiparticle levels, and our own scripts extrapolate them in plane waves and k-points and interpolate them onto a denser mesh of k-points.", "Coordinates of k are in the reciprocal axes of the conventional cell."], "structure": {"cell": {"a": 10.407, "c": 9.354}, "sites": [["Bi", "18f", 0.0472, 0.2387, 0.6599], ["Mo", "3a", 0, 0, 0], ["O", "18f", 0.0412, 0.1694, 0.8837], ["O", "18f", 0.0397, 0.2001, 0.3861]], "relaxed_in": "r²SCAN", "starting_structure": "a calculated one from the Alexandria database"}, "values": {"band_gap_eV": 2.85, "gap_type": "indirect", "valence_top_at": "zone-boundary point k = (0, 1, 0.5)", "conduction_bottom_at": "zone-boundary point k = (0.5, 0, 0.5)", "least_direct_gap_eV": 3.15, "least_direct_gap_at": "zone-boundary point k = (0.5, 0.5, 0)", "numerical_error_eV": 0.07, "quasiparticle_weight_at_valence_top": 0.75, "quasiparticle_weight_at_conduction_bottom": 0.75, "gap_between_the_same_states_in_r²SCAN_eV": 2.01, "gap_between_the_same_states_with_bare_exchange_eV": 10.2, "band_gap_with_spin_orbit_eV": 2.67, "conduction_bottom_with_spin_orbit_at": "Γ", "least_direct_gap_with_spin_orbit_eV": 3.04}, "ground_state": {"method": "r²SCAN", "program": "dft", "energy_above_hull_meV_per_atom": 31, "band_gap_eV": 2.02, "band_gap_with_spin_orbit_eV": 1.81, "magnetic_order": "none"}, "notes_on_the_results": {"notes": ["On 27 k-points, with the screening and the empty bands cut off at 100 eV, G₀W₀'s gap is an unconverged 2.68 eV. Extrapolating the mesh, from 8 and 27 points, changes that by +0.01 eV. Extrapolating the basis, by runs with harder PAW files and cutoffs of up to 260 eV on a coarser mesh, and by a remainder that is fitted to higher cutoffs in small cells, changes it by +0.17 eV. The numerical error is about ±0.07 eV, mostly from the basis."]}, "run_times": {"this_property": ["G₀W₀@r²SCAN quasiparticle energies with their ground state, 3 runs (19 atoms): from 12 s (4 k-points, 752 bands, 100 eV screening cutoff) to 30 s (4 k-points, 827 bands, 105 eV screening cutoff) on 4 vCPUs (AMD EPYC), summing to 64 s.", "G₀W₀@r²SCAN quasiparticle energies with their ground state, 2 runs (19 atoms): 13 s (3×3×3 k-mesh, 752 bands, 100 eV screening cutoff) and 19 s (4 k-points, 1,520 bands, 165 eV screening cutoff) on 16 vCPUs (AMD EPYC).", "G₀W₀@r²SCAN quasiparticle energies with their ground state (19 atoms, 4 k-points, 2,896 bands, 260 eV screening cutoff): 26 s on 60 vCPUs (Intel Xeon).", "r²SCAN single point with band energies (19 atoms, 54 k-points, bands at 5 k-points): 14 s on 4 vCPUs (Intel Xeon 6975P-C).", "r²SCAN+SOC single point with band energies (19 atoms, 54 k-points, with a search for the band edges over many further k-points): 3 s on one H100 GPU.", "Together these used 40 vCPU-minutes and 3 s of an H100."]}}